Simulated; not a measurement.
{"formula": "LaEuAu2", "space_group": "P2_1/m", "property": "Bader charges", "method": {"name": "r²SCAN, with Bader's analysis of the density", "program": "our DFT code", "known_error": "In our tests on over 100 crystals, our DFT code's and VASP's mean charges of an element differed by 0.01 e in the median, and by about 0.3 e at most, in perchlorates, where our DFT code's match a calculation with all the electrons."}, "notes": ["Sites are numbered by element in the order of the structure's list, and are given only where an element's atoms differ by 0.05 e or more.", "A Bader charge is not an oxidation state: in a salt it's usually smaller, and in an alloy it also counts how the atoms share the space.", "Our own script averages the atoms' charges, and gives any maximum of the density on a bond between two like atoms of a non-metal or metalloid to those atoms.", "Electrons between the atoms, as in an electride, count as an atom's unless the density has a maximum there.", "The values leave out spin–orbit coupling.", "The remaining notes are on the crystal's structure and ground state.", "r²SCAN puts Eu's filled 4f levels too high, which narrows the gap of a compound of divalent Eu or closes it, and its volume can be 5% too small.", "r²SCAN can choose the wrong magnetic order in a metal."], "caution": "The crystal's structure or ground state is in some doubt; see the notes after the results.", "structure": {"cell": {"a": 5.922, "b": 4.822, "c": 7.665, "beta": 91.46}, "sites": [["La", "2e", 0.1454, 0.25, 0.314], ["Eu", "2e", 0.3562, 0.25, 0.8144], ["Au", "2e", 0.654, 0.25, 0.4637], ["Au", "2e", 0.8553, 0.25, 0.9581]], "relaxed_in": "r²SCAN", "starting_structure": "a calculated one from the Open Quantum Materials Database"}, "values": {"mean_charges_e": {"La": 1.48, "Eu": 1.29, "Au": -1.38}, "charges_of_unlike_sites_e": {"Au1": -1.42, "Au2": -1.34}, "mean_basin_volumes_Å3": {"La": 24.0, "Eu": 21.6, "Au": 31.9}}, "ground_state": {"method": "r²SCAN", "program": "our DFT code", "energy_above_hull_meV_per_atom": 3, "magnetic_order": "antiferromagnetic", "kind_of_order_is_decided_in_this_method": false}, "notes_on_the_results": {"notes": ["The remaining notes are on the crystal's structure and ground state.", "Learned potentials relaxed some other structures of this formula and put them higher, and DFT didn't calculate them, so one may still be lower.", "The magnetic order is undecided, since the lowest states are too close to rank with confidence."]}, "run_times": {"this_property": ["Our DFT code, r²SCAN single point with Bader charges (16 atoms, 200 k-points, spin-polarised): 2.2 min on 16 vCPUs (Intel Xeon)."]}}